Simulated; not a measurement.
{"formula": "Mo2Mn3Fe", "space_group": "P6_3/mmc", "property": "magnetic moments under pressure", "method": {"name": "r²SCAN, from cells of slightly less and more volume with the shape and atoms relaxed, at 0 K", "program": "dft", "known_error": "In our tests of r²SCAN on three strongly magnetic metals, the net moment's fall with pressure was within 12% of the measured one in two of them, but three times too small in YFe₂, and in 29 crystals whose d ln m/d ln V was 1 or more, another meta-GGA found no magnetic order in half, and typically differed by a factor of two in the rest."}, "notes": ["r²SCAN can give V, Cr or Mn moments that are too large, or that the real metal lacks, and may then make it far too soft. In one test, on ten metals in which a third or more of the atoms were of those elements and had at least 1 μB, three bulk moduli were 24 to 43% below the measured ones, and the rest within 18%.", "The remaining notes are on the crystal's structure and ground state.", "r²SCAN puts the magnetic metals Cr, Fe and Co too low in energy beside many of their compounds, so one that has been made can seem unstable, most of all where that element is among its competing phases.", "r²SCAN can give a metal moments that are too large, or that the real one lacks, and can choose the wrong order."], "caution": "The crystal's structure or ground state is in some doubt; see the notes after the results.", "values": {"log_moment_slope_with_log_volume": 2.51, "hydrostatic_bulk_modulus_GPa": 161}, "structure": {"cell": {"a": 4.777, "c": 7.826}, "sites": [["Mo", "4f", "1/3", "2/3", 0.0652], ["Mn", "6h", 0.8296, 0.6592, 0.25], ["Fe", "2a", 0, 0, 0]], "relaxed_in": "r²SCAN", "starting_structure": "a calculated one from the Open Quantum Materials Database"}, "ground_state": {"method": "r²SCAN", "program": "dft", "energy_above_hull_meV_per_atom": 144, "magnetic_order": "ferrimagnetic"}, "notes_on_the_results": {"notes": ["With 2% less and more volume (steps of 0.02 in ln V), and the shape and atoms relaxed, in the same magnetic order, the pressure changes by +3.45 and −2.99 GPa, which is a bulk modulus of 161 GPa. Each 1% of volume changes a by 0.35% and c by 0.30%.", "The integral of the spin density's size, which is 1.66 μB per atom, changes by −5.02% when squeezed and by +5.04% when stretched, so d ln m/d ln V is 2.51. The net moment changes by −0.084 and +0.123 μB per formula unit.", "The remaining notes are on the crystal's structure and ground state.", "A non-collinear magnetic order, of which none was calculated, is likely to be lower.", "In its magnetic order, a distortion strains the crystal by up to 1.3% and shifts atoms by up to 0.02 Å, which is averaged out in the structure that is given."]}, "run_times": {"this_property": ["r²SCAN relaxation in a fixed cell, 8 runs (12 atoms, 576 k-points, spin-polarised): from 37 s (3 steps) to 64 s (4 steps) on 16 vCPUs (AMD EPYC), summing to 6.3 min."]}}